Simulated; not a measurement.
{"property": "core-level binding energies and their shifts (XPS)", "surface": "bare Cu(100)", "species": "BCl3 (boron trichloride), adsorbed whole. Its B is bonded to 2 Cu of the surface; 1 of its Cl is bonded to 2 Cu of the surface; 2 of its Cl are each bonded to 1 Cu of the surface.", "structure_from": "r²SCAN+rVV10 in our DFT code relaxed it, after a search with a learned potential. It's the lowest structure found in which the adsorbate stays whole, and its reactions, which may lead lower, weren't searched for. In that functional it lies at -1.04 eV from the clean slab and the free adsorbate.", "series": ["Core levels after adsorption of chlorinating gases on bare Cu(100), changing the gas", "Core levels after adsorption of BCl3 on bare Cu, changing the face"], "slab": "The slab was cut from the bulk crystal, with 4 atomic layers. The lowest 2 are held at the bulk's places. Here its cell has 64 Cu, B and 3 Cl in all, on 1.01 nm², which makes 0.99 of the added species per nm².", "definition": "A binding energy is the energy that takes one electron out of that atom's core shell, with the other electrons relaxed and the nuclei held, as in the main line of an X-ray photoelectron spectrum (XPS). It counts from the Fermi level. For a shift from a gas, the clean face's work function is added. A shift is this line less the other, so that a positive one is a higher binding energy. Its initial-state part is the change in the depth of the shell's Kohn–Sham level without a hole, and its final-state part is the rest, which is negative where the hole is better screened. Satellites, multiplets and vibrations are left out.", "method": "Plane-wave PAW DFT in VASP 6.6.1, in r²SCAN, RPBE and PBEsol, all on that one structure, with a cutoff of 450 eV, real-space projectors, Gaussian smearing of 0.15 eV, a shifted 4×4 mesh, and the Coulomb kernel cut off across the vacuum. The PAW files are Cu, B and Cl_GW. Each energy is the difference of two self-consistent total energies, with and without the hole (ΔSCF). The hole is spherical and has no spin, and the rest of the core is frozen. The runs have no spin. The electron goes to the Fermi level. Our own classical correction, for a charge and its mirror image with the calculated dipole, takes out the repulsion of the hole's periodic images. Charges are Bader's, from critic2, and count the hole's own. They're only a rough guide to a shift, since a hole makes its atom's basin swell, and the border between two atoms of one element moves easily. So a species' gain of Bader electrons overstates what the hole draws from the slab, most of all where its atom is bonded to the surface. A bond here is a distance within about 0.4 Å of the sum of two covalent radii.", "scale": "The calculation gives only differences, so each functional is made to match one measured line of each element, which no shift depends on: B 1s at 199.98 eV in BCl3 gas (as given by Beach, 1985); Cl 2p3/2 at 207.39 eV in HCl gas (as given by Beach, 1985); Cu 2p3/2 at 932.7 eV from the Fermi level in copper (as given by the X-Ray Data Booklet).", "known_errors": "Our lab check was on faces of metals, clean and with atoms or small molecules. r²SCAN missed 19 measured shifts of the substrate's own top atoms by 0.07 eV on average, or 20% of their mean size (RPBE by 0.06 eV and PBEsol by 0.06 eV), and by 0.1 at most, and had the right sign in 15 of the 15 of 0.2 eV or more. It missed 34 binding energies by 0.20 eV on average, or 0.05% (RPBE by 0.26 eV and PBEsol by 0.27 eV), and by 0.7 at most. In a change of those from one species or surface to another it missed by 0.29 eV, or 23% of the changes' mean size. That met our own marks. It had no case like this one, with such a species on this sort of substrate, so these values' errors may be larger. On the molecules by which we chose the PAW files, r²SCAN's shifts differed on average from those of all-electron PySCF, whose whole core relaxes, by 0.10 eV for B (3%; 5 molecules; 0.12 eV in the final-state part alone), 0.09 eV for Cl (3%; 7 molecules; 0.03 eV in the final-state part alone) and 0.09 eV for Cu (16%; 3 molecules; 0.10 eV in the final-state part alone). In tests on Al, Cu or Ru, a line moved by 0.02 eV on average and 0.07 at most with the holes twice as far apart, at the same coverage (6 holes, in PBEsol); by 0.01 eV on average and 0.02 at most with a finer k-mesh (6 holes, in PBEsol); by 0.04 eV on average and 0.14 at most with a cutoff of 600 eV and exact projectors (6 holes, in r²SCAN). At the top of a tall species the holes' distance moved one by 0.11 eV. No thicker slab of a metal was tested. No shift of a surface species from a free molecule was checked against measurements, and such a one also has the error of the face's vacuum level. The lines are for this coverage, and include the field of the species in the other cells. In three PBEsol tests outside metals, a quarter of the coverage moved a line by 0.14 to 0.37 eV, or 14 to 27% of the species' change to the vacuum level. A line also depends on its structure: bonds 0.02 Å shorter moved one molecule's Hf 4f by 0.22 eV.", "substrate": {"about": "Its own lines are of a hole in a supercell of 64 atoms of the bulk crystal, at the slab's calculated lattice. The scales' crystals have lattices of their own, so even a pure metal's line can differ a little from the one that sets its scale.", "binding_energy_eV": {"Cu 2p3/2": {"r²SCAN": 932.8, "RPBE": 932.81, "PBEsol": 932.81}}, "clean_face's_work_function_eV": {"r²SCAN": 4.59, "RPBE": 4.37, "PBEsol": 4.68}, "work_function_with_the_species_in_r²SCAN_eV": 4.7}, "lines": [{"line": "B 1s", "atom": "B1", "which_is": "B in BCl3, bonded to 3 Cl, and to 2 Cu of the surface", "atoms_like_it_with_itself": 1, "bond_lengths_ang": {"Cl": [1.85, 1.85, 1.92], "surface Cu": [2.17, 2.17]}, "height_over_the_clean_face's_outermost_heavy_atom_ang": 1.8, "binding_energy_eV": {"r²SCAN": 191.25, "RPBE": 191.56, "PBEsol": 191.53}, "shifts": [{"from": "free BCl3's B bonded to 3 Cl", "eV": {"r²SCAN": -4.14, "RPBE": -4.04, "PBEsol": -3.77}, "initial-state_part_in_r²SCAN_eV": -0.63, "final-state_part_in_r²SCAN_eV": -3.51}], "in_r²SCAN": {"bader_charge_without_and_with_the_hole_e": [1.35, 0.16], "species'_gain_of_bader_electrons_with_the_hole": 0.94, "correction_for_the_hole's_images_already_included_eV": -0.01}}, {"line": "Cl 2p3/2", "atom": "Cl2", "which_is": "Cl in BCl3, bonded to B, and to 2 Cu of the surface", "atoms_like_it_with_itself": 1, "bond_lengths_ang": {"B": [1.92], "surface Cu": [2.49, 2.49]}, "height_over_the_clean_face's_outermost_heavy_atom_ang": 2.2, "binding_energy_eV": {"r²SCAN": 199.48, "RPBE": 199.51, "PBEsol": 199.51}, "shifts": [{"from": "free BCl3's Cl bonded to B", "eV": {"r²SCAN": -2.8, "RPBE": -2.9, "PBEsol": -2.68}, "initial-state_part_in_r²SCAN_eV": 0.34, "final-state_part_in_r²SCAN_eV": -3.14}], "in_r²SCAN": {"bader_charge_without_and_with_the_hole_e": [-0.65, -0.07], "species'_gain_of_bader_electrons_with_the_hole": 0.59, "correction_for_the_hole's_images_already_included_eV": -0.02}}, {"line": "Cl 2p3/2", "atom": "Cl3", "which_is": "Cl in BCl3, bonded to B, and to Cu of the surface", "atoms_like_it_with_itself": 2, "bond_lengths_ang": {"B": [1.85], "surface Cu": [2.51]}, "height_over_the_clean_face's_outermost_heavy_atom_ang": 2.6, "binding_energy_eV": {"r²SCAN": 199.21, "RPBE": 199.23, "PBEsol": 199.22}, "shifts": [{"from": "free BCl3's Cl bonded to B", "eV": {"r²SCAN": -3.08, "RPBE": -3.17, "PBEsol": -2.97}, "initial-state_part_in_r²SCAN_eV": -0.1, "final-state_part_in_r²SCAN_eV": -2.98}], "in_r²SCAN": {"bader_charge_without_and_with_the_hole_e": [-0.67, -0.06], "species'_gain_of_bader_electrons_with_the_hole": 0.58, "correction_for_the_hole's_images_already_included_eV": -0.03}}, {"line": "Cu 2p3/2", "atom": "Cu4", "which_is": "surface Cu bonded to 8 Cu, and to B and Cl of the species", "atoms_like_it_with_itself": 2, "bond_lengths_ang": {"Cu": "2.46 to 2.59", "species B": [2.17], "species Cl": [2.51]}, "height_over_the_clean_face's_outermost_heavy_atom_ang": 0.1, "binding_energy_eV": {"r²SCAN": 932.77, "RPBE": 932.77, "PBEsol": 932.79}, "shifts": [{"from": "the substrate's own line", "eV": {"r²SCAN": -0.03, "RPBE": -0.04, "PBEsol": -0.02}, "initial-state_part_in_r²SCAN_eV": -0.04, "final-state_part_in_r²SCAN_eV": 0.01}], "in_r²SCAN": {"bader_charge_without_and_with_the_hole_e": [0.11, 0.6], "correction_for_the_hole's_images_already_included_eV": 0.0}}, {"line": "Cu 2p3/2", "atom": "Cu5", "which_is": "surface Cu bonded to 8 Cu, and to Cl of the species", "atoms_like_it_with_itself": 2, "bond_lengths_ang": {"Cu": "2.46 to 2.60", "species Cl": [2.49]}, "height_over_the_clean_face's_outermost_heavy_atom_ang": 0.1, "binding_energy_eV": {"r²SCAN": 932.52, "RPBE": 932.51, "PBEsol": 932.51}, "shifts": [{"from": "the substrate's own line", "eV": {"r²SCAN": -0.28, "RPBE": -0.3, "PBEsol": -0.3}, "initial-state_part_in_r²SCAN_eV": -0.6, "final-state_part_in_r²SCAN_eV": 0.32}], "in_r²SCAN": {"bader_charge_without_and_with_the_hole_e": [0.12, 0.6], "correction_for_the_hole's_images_already_included_eV": 0.0}}], "agreement_of_the_functionals": {"shifts_whose_sign_they_agree_on": 4, "shifts_whose_sign_they_disagree_on": 0, "other_shifts_within_0.1_eV_of_zero_in_one_or_more": 1, "their_mean_span": "0.17 eV, or 8% of the shifts' mean size"}, "clean_face's_top_atoms'_binding_energies_in_r²SCAN_eV": ["Cu bonded to 8 Cu, 0.0 Å deep: 932.43", "Cu bonded to 12 Cu, 1.7 Å deep: 932.76"], "structure": {"about": "In Å, with z along the outward normal. The atoms with lines are numbered, and the rest of the species and the slab's nearest atoms follow.", "cell_ang": [[10.07, 0.0, 0.0], [0.0, 10.07, 0.0], [0.0, 0.0, 18.0]], "atoms": ["B1 0.00 0.00 0.00", "Cl2 0.00 1.89 0.35", "Cl3 -1.53 -0.73 0.74", "Cu4 1.23 -0.42 -1.73", "Cu5 1.30 2.17 -1.76", "Cl 1.53 -0.73 0.74", "Cu -1.23 -0.42 -1.74", "Cu 2.51 3.36 -3.54", "Cu -1.30 2.17 -1.76", "Cu 1.26 4.66 -1.84", "Cu 2.50 0.85 -3.53", "Cu 3.80 2.11 -1.83", "Cu 0.00 -1.66 -3.55", "Cu 0.00 0.86 -3.52", "Cu 0.00 3.36 -3.55", "Cu 2.51 -1.65 -3.54", "Cu 1.26 -2.96 -1.84", "Cu 3.79 -0.40 -1.83", "Cu -1.26 7.11 -1.84", "Cu 6.28 -0.40 -1.83", "Cu 3.78 4.63 -1.82", "Cu 1.26 2.11 -5.34", "Cu -1.26 4.66 -1.84", "Cu 3.78 -2.93 -1.83"]}, "run_times": ["the ground state of a slab in VASP, in PBEsol and then RPBE and then r²SCAN (68 atoms): 1,239 s on 16 vCPUs (Intel Xeon).", "a core hole of a slab in VASP, in PBEsol and then RPBE and then r²SCAN, 5 runs (68 atoms): 1,055 to 2,101 s each on 16 vCPUs (AMD EPYC, Intel Xeon)."]}